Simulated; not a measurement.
{"property": "XPS core-level shifts at a defect", "host": "crystalline InGaZnO₄, with Ga and Zn ordered in rows", "formula": "InGaZnO4", "space_group": "P2/m", "defect": "Al on a site of Zn next to an interstitial O", "symbol": "Al_Zn–O_i(-1)", "charge": -1, "series": ["Core-level shifts of Al in crystalline InGaZnO₄, with Ga and Zn ordered in rows", "Core-level shifts of the host's atoms around a guest on a site of Zn next to an interstitial O in crystalline InGaZnO₄, with Ga and Zn ordered in rows"], "method": "Every value is calculated by DFT, and not measured, in the plane-wave PAW program VASP 6.6.1. The cell has 168 sites, on a lattice from r²SCAN in our DFT code, with one mean-value k-point, a cutoff of 410 eV, a finer grid for the density than usual and the PAW files Al_GW, Ga_d_GW, In_d, O and Zn. The start is the lowest state of this charge in an earlier search of many sites, shapes and spins, in r²SCAN and HSE06. Its relaxation is in the meta-GGA r²SCAN, as a closed shell. That state's bonds, charges and core levels are used to choose at most three atoms, within 5.5 Å of the defect. On that structure, r²SCAN, the screened hybrid HSE06 and the GGA PBEsol give each one's binding energy as the difference of two total energies (ΔSCF), without and with a whole core hole. Its electron leaves the cell, the valence electrons relax, and the atoms and the other core electrons are held. The hole has no spin, and there is no spin–orbit coupling. Such an energy holds a constant of the PAW file, so only its shift is given, from a reference in the same supercell. Our own code aligns each cell with the perfect one by its far atoms' core levels, and takes out the potential of a charged defect's images, as Kumagai and Oba's point charges (Phys. Rev. B 89, 195205) in the crystal's calculated static permittivity. Bader charges are from critic2, with the smooth valence density summed in the whole density's basins, so they can differ from all-electron ones. The warm-ups start from neutral atoms' density, which in a charged cell draws a harmless warning from VASP's mixer (BRMIX).", "definitions": "A positive shift is to a higher binding energy. It's that between two peaks of one sample, with one Fermi level, in the limit of few defects. A defect that moves the Fermi level also moves all the peaks together, which isn't counted. A charged defect's own potential is counted, with no screening by free carriers or by a nearby defect of the other sign. The initial-state part is from the Kohn–Sham core level in the ground state, and the screening part is the rest, which is negative where the electrons screen the hole better than at the reference. The final state is the one that an SCF with a closed shell reached, and there are no satellites, widths or intensities. Few atoms lie beside a dilute defect, so a shift doesn't show that its peak could be seen. A small v is a vacancy.", "lab_check": "This method missed its lab check, whose mark was a mean miss of 25%. On 36 shifts of a host's atom with one or two known bonds changed, r²SCAN's mean miss was 0.63 eV, or 56% of the measured shifts' mean size (59% in HSE06 and 52% in PBEsol). Of the 34 that were measured at 0.3 eV or more, it gave 33 the right sign and 1 almost no shift, but it gave the smaller shift of Si–H in silicon the wrong sign. All are lines of O, C, Si, Ge or As, so no metal's line was checked, and none was measured at a lone defect in a bulk crystal. They are of the same bond at a surface, at an interface or in a film, where its strain, screening and charge differ. Our shift was too large in 13 of the 14 where our defect was charged (mostly O–H), and too small in 15 of the 22 where it was neutral. On 6 shifts between two forms of a guest, mostly in heavily doped or implanted samples, r²SCAN's mean miss was 2.55 eV (89%), with every sign right. Most of that miss is from two shifts in SiO₂ between forms of opposite charge, which it made about 2.5 times too large.", "known_error": "In our tests in r²SCAN, a cell about twice as large moved 35 shifts at 16 charged defects by a mean 0.02 eV (1.5% of their mean size) and at most 0.08, and 12 shifts at 6 neutral ones by a mean 0.04 eV (6%) and at most 0.15, at a deep defect in silicon. A cutoff of 600 eV with harder PAW files for the light elements moved 20 shifts by a mean 0.01 eV (0.7%). Like atoms' core levels in the perfect cells differ by up to 0.04 eV, and mostly by under 0.01, so a shift of under 0.1 eV means little. Searching 61 defects again, with three times the random moves, found a lower state at 7 of their 183 stable charges (4%).", "notes": ["In our tests on a few gas molecules, the frozen core of this PAW file for Al put two Al 2p shifts a mean 0.15 eV (12%) off all-electron ΔSCF's in PySCF."], "lines": [{"line": "Al 2p", "atom": "Al1", "which": "the defect's own Al", "neighbours_in_r²SCAN": "6 O at 1.76 to 2.27 Å", "Bader_charge_in_r²SCAN_e": 2.52, "against": "the line of Al_Ga(0) in the same crystal", "shift_eV": {"r²SCAN": -1.18, "HSE06": -1.23, "PBEsol": -1.14}, "agreement_between_methods": "The three methods agree on the sign. They span 0.09 eV, or 8% of their mean size.", "parts_in_r²SCAN_eV": {"initial_state": -1.19, "screening": 0.01}, "alignment_and_images_included_in_r²SCAN_eV": -0.21, "reference_sites_in_r²SCAN": [{"neighbours": "5 O at 1.80 to 2.08 Å", "Bader_charge_e": 2.5}]}, {"line": "O 1s", "atom": "O2", "which": "part of the defect itself, on no site of O's own or sharing one", "neighbours_in_r²SCAN": "1 Al at 1.76 Å, 1 Ga at 1.79 Å and 1 Zn at 2.04 Å", "Bader_charge_in_r²SCAN_e": -1.4, "against": "the mean line of O's sites in the perfect crystal", "shift_eV": {"r²SCAN": -1.75, "HSE06": -1.79, "PBEsol": -1.64}, "agreement_between_methods": "The three methods agree on the sign. They span 0.15 eV, or 9% of their mean size.", "parts_in_r²SCAN_eV": {"initial_state": -2.18, "screening": 0.43}, "alignment_and_images_included_in_r²SCAN_eV": -0.22, "reference_sites_in_r²SCAN": [{"share": 0.25, "neighbours": "2 Ga at 1.88 to 2.15 Å and 2 Zn at 1.97 to 1.98 Å", "Bader_charge_e": -1.3, "shift_from_the_mean_eV": 0.07}, {"share": 0.25, "neighbours": "2 Ga at 1.89 to 1.90 Å and 2 Zn at 1.99 to 2.34 Å", "Bader_charge_e": -1.3, "shift_from_the_mean_eV": 0.27}, {"share": 0.25, "neighbours": "1 Zn at 1.98 Å and 3 In at 2.15 to 2.17 Å", "Bader_charge_e": -1.28, "shift_from_the_mean_eV": -0.24}, {"share": 0.25, "neighbours": "1 Ga at 1.94 Å and 3 In at 2.21 to 2.23 Å", "Bader_charge_e": -1.3, "shift_from_the_mean_eV": -0.1}]}, {"line": "Zn 2p", "atom": "Zn9", "which": "of the Zn at and around the defect, the one with the largest initial-state shift, which is on or near a site of its own, 2.0 Å from the nearest part of the defect", "neighbours_in_r²SCAN": "6 O at 2.00 to 2.23 Å", "Bader_charge_in_r²SCAN_e": 1.37, "against": "the line of Zn in the perfect crystal", "shift_eV": {"r²SCAN": -0.64, "HSE06": -0.67, "PBEsol": -0.66}, "agreement_between_methods": "The three methods agree on the sign. They span 0.03 eV, or 5% of their mean size.", "parts_in_r²SCAN_eV": {"initial_state": -0.8, "screening": 0.16}, "alignment_and_images_included_in_r²SCAN_eV": -0.21, "reference_sites_in_r²SCAN": [{"neighbours": "5 O at 1.97 to 2.34 Å", "Bader_charge_e": 1.33}]}], "structure_in_r²SCAN": {"shape": "One Al lies on a 5-fold site of Zn, with 6 O at 1.76 to 2.27 Å. One O lies between the sites, with 1 Al at 1.76 Å, 1 Ga at 1.79 Å and 1 Zn at 2.04 Å. One O lies between the sites, with 1 Al at 1.79 Å, 1 Ga at 1.79 Å and 1 Zn at 2.23 Å. A 4-fold site of O is empty, 1.99 Å from the Al, 1.58 Å from the O and 1.30 Å from the O. The empty site of O is of kind 2 of 4, which has 2 Ga at 1.89 to 1.90 Å and 2 Zn at 1.99 to 2.34 Å in the perfect crystal.", "largest_force_eV_per_Å": 0.04, "nearest_and_most_shifted_atoms": {"columns": "atom, x, y and z (Å from the defect's middle), Bader charge (e), and initial-state shift (eV; Al 2p, Ga 2p, O 1s and Zn 2p) from its own site in the perfect crystal, or for one of the defect's own atoms from its reference", "rows": ["Al1 0.939 0.595 -0.199 +2.52 -1.19", "O2 0.609 -1.130 -0.047 -1.40 -2.18", "O3 -0.766 0.910 0.234 -1.41 -1.78", "Ga4 -2.488 0.800 -0.233 +1.90 -0.57", "Ga5 -0.605 -2.441 -0.194 +1.90 -0.66", "O6 2.704 -0.013 0.094 -1.42 -0.91", "O7 1.168 2.460 0.044 -1.41 -0.67", "O8 0.919 0.641 -2.095 -1.38 -0.22", "Zn9 2.389 -2.109 -0.191 +1.37 -0.80", "Zn10 -0.704 -0.233 2.149 +1.36 -0.48", "O11 1.092 0.692 2.063 -1.34 -0.50", "Zn12 -0.694 3.247 -0.187 +1.37 -0.48", "O13 0.896 -3.563 0.095 -1.31 -0.83", "O14 -2.620 2.660 0.022 -1.30 -0.60", "O15 -2.508 0.608 2.124 -1.31 -0.81", "O16 -0.804 -2.228 1.952 -1.31 -0.47", "O17 0.884 -5.231 2.109 -1.32 -0.69"]}, "references": {"Al_Ga(0)": "One Al lies on a 5-fold site of Ga, with 5 O at 1.80 to 2.08 Å."}, "primitive_cell_Å": ["6.6346 0.0248 0.0275", "-1.6479 2.8543 0.0000", "1.6985 0.9806 8.6074"], "supercell_matrix": [[-2, -3, 1], [0, 3, -1], [-1, -3, -1]], "nearest_image_Å": 13.2}, "run_times": ["r²SCAN relaxation in VASP, with core levels and a triplet's single point, 2 runs (168 to 169 atoms): 1,920 to 3,347 s each on 16 vCPUs (AMD EPYC).", "r²SCAN relaxation of the perfect cell in VASP, with core levels (168 atoms): 1,183 s on 16 vCPUs (AMD EPYC).", "r²SCAN single point in VASP, and its Bader charges in critic2, 3 runs (168 to 169 atoms): 760 to 1,348 s each on 16 vCPUs (AMD EPYC).", "r²SCAN single points without a core hole and with each, in VASP, from a semilocal warm-up, 4 runs (168 to 169 atoms): 1,094 to 2,948 s each on 16 vCPUs (AMD EPYC).", "HSE06 single point without a core hole, in VASP, from a semilocal warm-up, 3 runs (168 to 169 atoms): 3,211 to 4,202 s each on 16 vCPUs (AMD EPYC).", "HSE06 single point with a core hole, in VASP, from a semilocal warm-up, 9 runs (168 to 169 atoms): 2,747 to 4,038 s each on 16 vCPUs (AMD EPYC, Intel Xeon).", "PBEsol single points without a core hole and with each, in VASP, from a semilocal warm-up, 4 runs (168 to 169 atoms): 739 to 3,202 s each on 16 vCPUs (AMD EPYC).", "PBEsol single point without a core hole, in VASP, from a semilocal warm-up (168 atoms): 293 s on 16 vCPUs (AMD EPYC)."]}